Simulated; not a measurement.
{"formula": "Ag2Al2SeS3", "space_group": "C2", "property": "point defect", "of": {"defect": "V on Al's site"}, "method": {"name": "DD-RSH-CAM supercell at one k-point, with the atoms held where r²SCAN left them after a search in PBEsol, and corrected for its size", "program": "VASP 6.6.1, with our DFT code for the band gap and the permittivities, and pydefect 0.10.1 for the correction", "known_error": "Only four levels of V to Ni in semiconductors were checked, which were 0.5 eV from measured ones on average and up to 1.2."}, "notes": ["Charges from +2 to −2 were calculated, in a supercell of 48 atoms whose images lie 10.5 Å apart. There, at one mean-value k-point, away from Γ, VASP relaxed 25 defect structures with PBEsol, and then, with r²SCAN, the best at each charge that the defect held. A relaxation stops, often at its first step in the second functional, once it is predicted to gain under 4 meV more in the first or 8 meV in the second, and that gain is counted. One that runs out of steps may have up to 50 meV left. The size correction (after Kumagai and Oba) uses a static permittivity of 7.7 to 8.0 by axis.", "VASP then ran DD-RSH-CAM on four of the defect's structures and on the perfect cell, with the atoms held. Those are the states that were stable in r²SCAN or might become so, and the hybrid hasn't tested any other charge. The valence-band top is the perfect cell's highest level, moved by r²SCAN's step from its k-point to the true top, and the gap of 3.6 eV is DD-RSH-CAM's by our DFT code. DD-RSH-CAM's share of exact exchange falls from 100% at short range to 18% at long range, which is the inverse of the crystal's electronic permittivity, and is half way between at 0.4 Å.", "Where V has a partly filled d or f shell, its levels are less sure, since its structures and spins are r²SCAN's, and a hybrid too can misplace such a shell.", "Only the nearest neighbours are listed, so longer bonds may be left out.", "The remaining notes are on the crystal's structure and ground state.", "r²SCAN puts Cu's and Ag's filled d levels too high, so such a compound's gap is typically 0.6 to 1.1 eV too narrow, and can close."], "values": {"host_band_gap_eV": 3.57, "stable_charges": [1, 0, -1], "transition_levels": [{"charges": "+1/0", "above_valence_band_eV": 0.18, "below_conduction_band_eV": 3.39}, {"charges": "0/-1", "above_valence_band_eV": 2.33, "below_conduction_band_eV": 1.24}]}, "structure": {"cell": {"a": 11.923, "b": 5.751, "c": 5.847, "beta": 118.53}, "sites": [["Ag", "4c", 0.1339, 0, 0.871], ["Al", "4c", 0.127, 0.5177, 0.3822], ["Se", "2a", 0, 0.2957, 0], ["S", "2b", 0, 0.7198, 0.5], ["S", "4c", 0.2508, 0.267, 0.7026]], "relaxed_in": "r²SCAN", "starting_structure": "a calculated one from the Open Quantum Materials Database"}, "ground_state": {"method": "r²SCAN", "program": "our DFT code", "energy_above_hull_meV_per_atom": 3, "magnetic_order": "none"}, "notes_on_the_results": {"notes": ["As the Fermi level rises through the gap, the defect's charge goes from +1 to 0, then −1. (+1/0) lies 0.18 eV above the valence-band top and 3.39 eV below the conduction-band bottom. (0/−1) lies 2.33 eV above the valence-band top and 1.24 eV below the conduction-band bottom.", "Counting from the valence-band top, the study from r²SCAN's energies, in HSE06's gap of 2.9 eV, has (+2/+1) at 0.18 eV; (+1/0) at 0.89 eV; (0/−1) at 2.58 eV. That puts (+2/+1) 2.73 eV, (+1/0) 2.03 eV and (0/−1) 0.34 eV below HSE06's conduction-band bottom.", "At a charge of +1, with one unpaired electron and 80% of the atoms' spin on one V, it has 3 S at 2.26 Å and 1 Se at 2.38 Å, where Al had 3 S at 2.26 Å and 1 Se at 2.38 Å. At a charge of 0, with two unpaired electrons and 94% of the atoms' spin on one V, it has 3 S at 2.32 Å and 1 Se at 2.45 Å, where Al had 3 S at 2.26 Å and 1 Se at 2.38 Å. At a charge of −1, with three unpaired electrons and 97% of the atoms' spin on one V, it has 3 S at 2.40 Å and 1 Se at 2.53 Å, where Al had 3 S at 2.26 Å and 1 Se at 2.38 Å."]}, "run_times": {"this_property": ["Our DFT code, r²SCAN DFPT permittivity and Born charges with their ground state (8 atoms, 96 k-points, further k-points of its own for the field's response): 19 s on 16 vCPUs (AMD EPYC).", "Our DFT code, RPA@r²SCAN dielectric matrix at one q-point with its ground state (8 atoms, 4 k-points, 735 empty bands, 150 eV screening cutoff): 15 s on 16 vCPUs (AMD EPYC).", "Our DFT code, DD-RSH-CAM single point (8 atoms, 60 k-points): 66 s on 16 vCPUs (AMD EPYC).", "Our DFT code, DD-RSH-CAM's screened stand-in single point with band energies (8 atoms, 60 k-points, bands at 3 k-points): 76 s on 16 vCPUs (AMD EPYC).", "Our DFT code, r²SCAN single point (8 atoms, 60 k-points): 9 s on 4 vCPUs (AMD EPYC).", "Our DFT code, HSE06 single point with band energies (8 atoms, 60 k-points, bands at 3 k-points): 57 s on 16 vCPUs (AMD EPYC).", "Our DFT code, r²SCAN single point with band energies (8 atoms, 5×5×5 k-mesh, bands at 4 k-points): 13 s on 4 vCPUs (AMD EPYC).", "Our DFT code, r²SCAN DFPT Γ-point phonons, permittivity and Born charges with their ground state (8 atoms, 96 k-points, further k-points of its own for the field's response): 37 s on 16 vCPUs (AMD EPYC).", "pydefect, finite-size charge corrections, 25 runs: 2 s each on 4 vCPUs, summing to 50 s.", "Its runs, timed or not, include those on the perfect crystal, and the semilocal search for the defect's structures."]}}